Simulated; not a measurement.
{"formula": "GdCrO3", "space_group": "Pnma", "property": "magnetic ground state among collinear orders", "method": {"name": "r²SCAN+U (U = 1 eV on Cr)", "program": "dft", "known_error": "On oxides and halides with a U in our tests, it told rightly whether a magnet has a net moment or is an antiferromagnet in 158 of 184, missed measured ordered moments by 0.3 μB on average, and gave an order to 10 of 11 that really have none. Its competing phases and elements may have used one too. Put on one zero, their energies agreed within 0.13 meV per atom in nine of ten, but about one magnetic run in fifty ended in another state."}, "notes": ["The moments are spins alone, and a site's is that within a sphere whose radius is about 0.4 of its atom's shortest bond.", "In our tests on oxides, the gap in r²SCAN with a U missed measured ones by 0.5 eV on average, and was about as often too wide as too narrow."], "caution": "Some of these results are doubtful; see the notes after them.", "structure": {"cell": {"a": 5.536, "b": 7.611, "c": 5.311}, "sites": [["Gd", "4c", 0.0607, 0.25, 0.4848], ["Cr", "4a", 0, 0, 0], ["O", "4c", 0.4705, 0.25, 0.597], ["O", "8d", 0.2019, 0.5503, 0.6986]], "relaxed_in": "r²SCAN+U (U = 1 eV on Cr)", "starting_structure": "a measured one from the Crystallography Open Database"}, "values": {"magnetic_order": "antiferromagnetic", "kind_of_order_is_decided_in_this_method": false, "net_moment_μB_per_formula_unit": 0.0, "site_moments_μB": {"Gd": [6.85, -6.85], "Cr": [2.37, -2.37]}, "list_of_orders": [{"order": "the ground state's order (spins opposed in all of the Cr–Cr pairs at 3.81 Å, all at 3.84 Å, all of the Gd–Gd pairs at 3.73 Å and all at 3.87 Å)", "energy_meV_per_magnetic_atom": -24}, {"order": "spins opposed in all of the Cr–Cr pairs at 3.81 Å, all at 3.84 Å, all of the Gd–Gd pairs at 3.73 Å and none at 3.87 Å", "energy_meV_per_magnetic_atom": -24}, {"order": "spins opposed in all of the Cr–Cr pairs at 3.81 Å, all at 3.84 Å, half of the Gd–Gd pairs at 3.73 Å and half at 3.87 Å", "energy_meV_per_magnetic_atom": -24}, {"order": "Cr opposed to Gd", "energy_meV_per_magnetic_atom": -16.4}, {"order": "parallel spins", "energy_meV_per_magnetic_atom": 0}]}, "measured": ["The measured magnetic order of its Cr atoms is antiferromagnetic, at low temperature (quoted by Rajeswaran et al., arXiv:1212.2740, 2012).", "The measured magnetic order of its Gd atoms is antiferromagnetic, incommensurate for Gd and commensurate for Cr, at 1.5 K, by neutron diffraction, on a powder (Manuel et al., Acta Crystallographica Section B: Structural Science, Crystal Engineering and Materials, 2025).", "A real order can be non-collinear, or repeat over a longer distance than any of the few arrangements that are calculated."], "ground_state": {"method": "r²SCAN+U", "program": "dft", "energy_above_hull_meV_per_atom": 0}, "notes_on_the_results": {"notes": ["By their coarse meshes of k-points, the list's energies can be several meV off.", "The magnetic order is undecided, since the lowest states are too close to rank with confidence. One of them has a net moment of 3.5 μB per formula unit, and the values are for another. Cr spins are opposed in all of the Cr–Cr pairs at 3.81 Å and in all at 3.84 Å. Gd spins are opposed in all of the Gd–Gd pairs at 3.73 Å and in all at 3.87 Å. The spins form (011) layers 1.2 Å apart, two up and two down. The pairs of Cr spins that O bridges at over 140° are Cr–O–Cr at 3.81 Å (148°) and 3.84 Å (149°), all opposed.", "This is the lowest state found from 37 collinear starts. The list's distances and energies, per Gd or Cr atom, are from rougher runs with fewer k-points, on the structure relaxed from parallel spins. With the two compared states relaxed and with the full k-points, this state lies 25 meV per Gd or Cr atom below parallel spins. The list leaves out further states, from −24 up."]}}